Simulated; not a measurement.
{"formula": "CaWO4", "space_group": "I4_1/a", "property": "point defect", "of": {"defect": "interstitial W"}, "method": {"name": "HSE06 supercell at one k-point, with the atoms held where r²SCAN left them after a search in PBEsol, and corrected for its size", "program": "VASP 6.6.1, with our DFT code for the band gap and the permittivities, and pydefect 0.10.1 for the correction", "known_error": "This sort of defect wasn't checked systematically, but donors' levels deeper than 0.1 eV were 0.3 eV from measured ones on average, and anion vacancies' 0.5 eV."}, "notes": ["Charges from +6 to 0 were calculated, in a supercell of 60 atoms whose images lie 10.0 Å apart. There, at one mean-value k-point, away from Γ, VASP relaxed 18 defect structures with PBEsol, and then, with r²SCAN, the best at each charge that the defect held. A relaxation stops, often at its first step in the second functional, once it is predicted to gain under 4 meV more in the first or 8 meV in the second, and that gain is counted. One that runs out of steps may have up to 50 meV left. The size correction (after Kumagai and Oba) uses a static permittivity of 9.3 to 10.9 by axis.", "Each charge's spin was chosen in PBEsol, at a k-point that splits degenerate levels, so a higher one may be the true one. Only its likeliest places were calculated, so a lower one may have been missed. Only the nearest neighbours are listed, so longer bonds may be left out.", "In such a compound of W, HSE06's gap may be too wide as well as too narrow, and the levels' depths err with it.", "The remaining notes are on the crystal's structure and ground state.", "In a wide-gap oxide of Ti, V, Nb, Ta, Mo or W, the gap in r²SCAN is typically 0 to 15% below the measured edge of absorption, by our tests."], "caution": "Some of these results are doubtful; see the notes after them.", "values": {"host_band_gap_eV": 5.69, "stable_charges": null, "transition_levels": [{"charges": "+6/+4", "above_valence_band_eV": null, "below_conduction_band_eV": null}, {"charges": "+4/+3", "above_valence_band_eV": 2.05, "below_conduction_band_eV": 3.63}, {"charges": "+3/+2", "above_valence_band_eV": 2.33, "below_conduction_band_eV": 3.35}, {"charges": "+2/+1", "above_valence_band_eV": 3.49, "below_conduction_band_eV": 2.2}, {"charges": "+1/0", "above_valence_band_eV": 3.91, "below_conduction_band_eV": 1.77}]}, "structure": {"origin_choice": 2, "cell": {"a": 5.243, "c": 11.342}, "sites": [["Ca", "4a", 0, 0.25, 0.125], ["W", "4b", 0, 0.25, 0.625], ["O", "16f", 0.1533, 0.0086, 0.711]], "relaxed_in": "r²SCAN", "starting_structure": "a measured one from the Crystallography Open Database"}, "ground_state": {"method": "r²SCAN", "program": "our DFT code", "energy_above_hull_meV_per_atom": 0, "magnetic_order": "none"}, "notes_on_the_results": {"notes": ["VASP then ran HSE06 on seven of the defect's structures and on the perfect cell, with the atoms held. Those are the states that were stable in r²SCAN or might become so, and the hybrid hasn't tested any other charge. The valence-band top is the perfect cell's highest level, moved by r²SCAN's step from its k-point to the true top, and the gap of 5.7 eV is HSE06's by our DFT code. These values leave out spin–orbit coupling, which narrows the ground state's gap by 0.04 eV.", "The study in r²SCAN has these doubts. At a charge of +6, but for the move of the valence-band top to HSE06's, holes are bound hardly more deeply than in the perfect crystal, if at all, and may lie on the host. So that charge isn't counted. Whether a charge more positive than +4 is stable isn't known, since that turns on an energy that this method can't give. The hybrid ran only on its structures, so a level beside a charge of +6 isn't settled here either.", "As the Fermi level rises through the gap, the defect's charge seems to go from +6 to +4, then +3, then +2, then +1, then 0. (+6/+4) isn't settled, and came out 0.91 eV above the valence-band top and 4.78 eV below the conduction-band bottom. It takes more than one electron at once (negative U), and there the charge +5 lies 0.34 eV higher. (+4/+3) lies 2.05 eV above the valence-band top and 3.63 eV below the conduction-band bottom. (+3/+2) lies 2.33 eV above the valence-band top and 3.35 eV below the conduction-band bottom. (+2/+1) lies 3.49 eV above the valence-band top and 2.20 eV below the conduction-band bottom. (+1/0) lies 3.91 eV above the valence-band top and 1.77 eV below the conduction-band bottom. No negative state was found to be stable in the gap.", "Counting from the valence-band top, the study from r²SCAN's energies, in the same gap, has (+6/+4) at 0.94 eV; (+4/+3) at 2.09 eV; (+3/+2) at 2.32 eV; (+2/+1) at 3.44 eV; (+1/0) at 3.90 eV. Not all of that study's levels are settled.", "At a charge of +4, it has 6 O at 1.95 to 2.04 Å. At a charge of +3, with one unpaired electron and 66% of the atoms' spin on one W, it has 6 O at 1.95 to 2.11 Å. At a charge of +2, it has 6 O at 1.94 to 2.21 Å. At a charge of +6, it has 6 O at 1.85 to 1.96 Å, and 6 O atoms have moved 0.6 to 0.7 Å off their sites. At a charge of +1, with one unpaired electron and 62% of the atoms' spin on one W, it has 6 O at 2.03 to 2.16 Å.", "Where W has a partly filled d or f shell, its levels are less sure, since its structures and spins are r²SCAN's, and a hybrid too can misplace such a shell. No run was made at a negative charge, since the search stops where PBEsol shows no level of the defect's own for more electrons, so such a state isn't ruled out. At a charge of +6 the correction for the cell's size is 7.9 eV. It takes the charge as a point, and hasn't been tested here at so high a charge, so what rests on that state is less sure than usual.", "The remaining notes are on the crystal's structure and ground state.", "An estimate puts this formula's other structure higher. It rests on a stored DFT result in our DFT code's r²SCAN+rVV10, shifted by a fit to the scale of our DFT code's r²SCAN. Only the shift depends on a structure that a learned potential relaxed."]}, "run_times": {"this_property": ["Our DFT code, r²SCAN single point (12 atoms, 75 k-points): 6 s on 4 vCPUs (AMD EPYC).", "Our DFT code, HSE06 single point with band energies (12 atoms, 32 k-points, bands at 1 k-point): 16 s on 16 vCPUs (AMD EPYC).", "Our DFT code, r²SCAN single point with band energies (12 atoms, 128 k-points, bands at 4 k-points): 9 s on 4 vCPUs (AMD EPYC).", "Our DFT code, r²SCAN DFPT Γ-point phonons, permittivity and Born charges with their ground state (12 atoms, 75 k-points, further k-points of its own for the field's response): 15 s on 16 vCPUs (AMD EPYC).", "pydefect, finite-size charge corrections, 28 runs: 2 to 3 s each on 4 vCPUs, summing to 58 s.", "Its runs, timed or not, include those on the perfect crystal, and the semilocal search for the defect's structures."]}}